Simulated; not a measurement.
{"formula": "Ba6RhPd2Au", "space_group": "R3", "property": "Mössbauer parameters", "of": {"nucleus": "197Au"}, "method": {"name": "r²SCAN", "program": "dft", "known_error": "Those of linear gold(I) were 11 to 38% too small, and those of square-planar gold(III) up to 1.9 mm/s off, most of all where the measured one is near zero. These runs use the DFT code's usual PAW data, as the ground state did."}, "notes": ["The hyperfine field rests on the calculated magnetic order, leaves out its orbital and dipolar parts, which can be as large, and isn't given as a value. It has hardly been tested at this nucleus, and may be several times off.", "Spin–orbit coupling is left out, which can move the gradients at and beside Au. In our tests it moved some heavy elements' by next to nothing, and Bi's in Bi₂Se₃ by over half.", "The gradients are those of the magnetic state, whose order, uneven filling of the orbitals or slight distortion can give a site a gradient or an asymmetry that the structure's symmetry forbids.", "The line was fitted to shifts from −1.47 to +2.45 mm/s, so one outside that range may be further off."], "caution": "The crystal's structure or ground state is in some doubt; see the notes after the results.", "structure": {"cell": {"a": 7.859, "c": 22.404}, "sites": [["Ba", "9b", 0.003, 0.3268, 0], ["Ba", "9b", 0.0081, 0.693, 0.8398], ["Rh", "3a", 0, 0, 0.9219], ["Pd", "3a", 0, 0, 0.2535], ["Pd", "3a", 0, 0, 0.7474], ["Au", "3a", 0, 0, 0.4233]], "relaxed_in": "r²SCAN", "starting_structure": "a calculated one from the Alexandria database"}, "values": {"sites": {"Au": {"isomer_shift_mm_per_s": null, "quadrupole_splitting_mm_per_s": -0.83, "Vzz_1e21_V_per_m2": -7.8, "asymmetry": 0, "Vzz_axis": "along c", "contact_hyperfine_field_T": null}}}, "ground_state": {"method": "r²SCAN", "program": "dft", "energy_above_hull_meV_per_atom": 43, "magnetic_order": "ferromagnetic", "kind_of_order_is_decided_in_this_method": false}, "notes_on_the_results": {"notes": ["The parameters are for atoms at rest. Velocities are for the γ ray of 77.3 keV. The splitting has the sign of eQVzz, for the ground level's tabulated quadrupole moment Q of +547 mb (Stone, IAEA, INDC(NDS)-0833, 2021).", "At Au the isomer shift comes out as +8.58 mm/s.", "At Au the calculation gives a contact hyperfine field of +19.3 T, counted as positive along the crystal's net spin moment.", "The isomer shift is against a source in Pt, from the density at the nucleus by a straight line that is fitted to the measured shifts of 12 sites. It misses those by nearly a fifth of their range, so the shift isn't given as a value.", "The remaining notes are on the crystal's structure and ground state.", "The magnetic order is undecided, since no order with opposed spins was tried. DFT often gives a metal weak moments that the real one lacks, so this one's may not be real."]}, "run_times": {"this_property": ["r²SCAN single point with electric field gradients (10 atoms, 11×11×11 k-mesh, spin-polarised): 8.7 min on 16 vCPUs (Intel Xeon).", "r²SCAN single point with electric field gradients on a coarser k-mesh as a check (10 atoms, 448 k-points, spin-polarised): 3.5 min on 16 vCPUs (Intel Xeon).", "Together these used 3.2 vCPU-hours."]}}